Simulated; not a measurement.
{"formula": "AgMg2GaS4", "space_group": "I-42m", "property": "point defect", "of": {"defect": "Mg vacancy"}, "method": {"name": "HSE06 supercell at one k-point, with the atoms held where r²SCAN left them after a search in PBEsol, and corrected for its size", "program": "VASP 6.6.1, with our DFT code for the band gap and the permittivities, and pydefect 0.10.1 for the correction", "known_error": "This sort of defect wasn't checked systematically, but donors' levels deeper than 0.1 eV were 0.3 eV from measured ones on average, and anion vacancies' 0.5 eV; it binds localised holes less deeply than our study in r²SCAN, by up to 2 eV in the widest gaps."}, "notes": ["At a charge of 0 or above, the vacancy's holes can bond the anions around it in many ways. So further starting structures brought those anions together, or moved one towards the empty site. The most promising new structures, if any, were also relaxed in r²SCAN, and count where it finds them clearly lower. A still lower one isn't ruled out.", "Only the nearest neighbours are listed, so longer bonds may be left out.", "The remaining notes are on the crystal's structure and ground state.", "r²SCAN puts Cu's and Ag's filled d levels too high, so such a compound's gap is typically 0.6 to 1.1 eV too narrow, and can close."], "caution": "Some of these results are doubtful; see the notes after them.", "values": {"host_band_gap_eV": 3.27, "stable_charges": [2, 0, -1, -2], "further_charges_may_be_stable": true, "transition_levels": [{"charges": "+2/0", "above_valence_band_eV": 0.69, "below_conduction_band_eV": 2.58}, {"charges": "0/-1", "above_valence_band_eV": null, "below_conduction_band_eV": null}, {"charges": "-1/-2", "above_valence_band_eV": 1.24, "below_conduction_band_eV": 2.03}]}, "structure": {"cell": {"a": 5.737, "c": 10.749}, "sites": [["Ag", "2a", 0, 0, 0], ["Mg", "4d", 0, 0.5, 0.25], ["Ga", "2b", 0, 0, 0.5], ["S", "8i", 0.2285, 0.2285, 0.3763]], "relaxed_in": "r²SCAN", "starting_structure": "a calculated one from the Alexandria database"}, "ground_state": {"method": "r²SCAN", "program": "our DFT code", "energy_above_hull_meV_per_atom": 12, "magnetic_order": "none"}, "notes_on_the_results": {"notes": ["Charges from +4 to −2 were calculated, in a supercell of 48 atoms whose images lie 10.5 Å apart. There, at one mean-value k-point, away from Γ, VASP relaxed 27 defect structures with PBEsol, and then, with r²SCAN, the best at each charge that the defect held. A relaxation stops, often at its first step in the second functional, once it is predicted to gain under 4 meV more in the first or 8 meV in the second, and that gain is counted. One that runs out of steps may have up to 50 meV left. The size correction (after Kumagai and Oba) uses a static permittivity of 7.3.", "VASP then ran HSE06 on seven of the defect's structures and on the perfect cell, with the atoms held. Those are the states that were stable in r²SCAN or might become so, and the hybrid hasn't tested any other charge. The valence-band top is the perfect cell's highest level, moved by r²SCAN's step from its k-point to the true top, and the gap of 3.3 eV is HSE06's by our DFT code.", "A hybrid can put a charge's structures and spins in another order than r²SCAN does, and tends to favour bonds between anions. So any other one that r²SCAN had relaxed was to be repeated too, if by r²SCAN's differences of energy it would come within 0.2 eV of being stable in HSE06, within 0.5 eV at a charge that HSE06 hadn't yet run, or within 0.8 eV where it has more such bonds than r²SCAN's choice. That added one run, at a charge of 0. For the charge of 0, a state with one more such bond and no unpaired electron lies 0.39 eV below the first one that HSE06 ran, and takes its place. r²SCAN had put it 0.31 eV above its own choice.", "As the Fermi level rises through the gap, the defect's charge goes from +2 to 0, then −1, then −2. (+2/0) lies 0.69 eV above the valence-band top and 2.58 eV below the conduction-band bottom. It takes more than one electron at once, but a charge between may be stable, so a negative U isn't shown. (−1/−2) lies 1.24 eV above the valence-band top and 2.03 eV below the conduction-band bottom.", "At a charge of −2, its 4 nearest S (at first 2.45 Å away) move about 0.05 Å inwards. At a charge of −1, with one unpaired electron and 61% of the atoms' spin on one S and one Ag, its 4 nearest S (at first 2.45 Å away) move by up to 0.1 Å outwards and 0.1 Å inwards. At a charge of 0, one S atom nearby moves 1.2 Å, and then has 1 S at 2.10 Å, 1 Mg at 2.48 Å and 1 Ag at 2.54 Å, while one other S atom moves 0.7 Å. At a charge of +2, one S atom nearby moves 2.4 Å, into the empty site, and then has 2 S at 2.11 Å.", "The study in r²SCAN has these doubts, which the hybrid hasn't tested. With the Fermi level at the valence-band top, Ga on Mg's site and a distant vacancy of Ga together may cost less, so there this vacancy may turn into such a pair. With the Fermi level at the conduction-band bottom, Ag on Mg's site and a distant vacancy of Ag together may cost less, so there this vacancy may turn into such a pair.", "The charge −1 is stable by only 0.10 eV, which is within this method's error, so it may not be stable at all. HSE06 often makes so wide a gap too narrow, by a few tenths of an eV or, in the widest, by over 2 eV, so levels may lie further from one edge or both than is given, and one just inside the true gap may be missed.", "Separate calculations, on this crystal or similar ones, suggest that, at a charge of +1 or −1, the vacancy may have a lower structure than this search found, in which an atom of another element has left its own site for the empty one. So the values that this is estimated to change most aren't given, and others may be off by some tenths of an eV. The other values and notes are for the structures that were found, which may persist behind a barrier that wasn't calculated."]}, "run_times": {"this_property": ["Our DFT code, r²SCAN single point (8 atoms, 75 k-points): 8 s on 4 vCPUs (Intel Xeon Platinum 8488C).", "Our DFT code, HSE06 single point with band energies (8 atoms, 75 k-points, bands at 1 k-point): 30 s on 16 vCPUs (AMD EPYC).", "Our DFT code, r²SCAN single point with band energies (8 atoms, 5×5×5 k-mesh, bands at 4 k-points): 5 s on 4 vCPUs (Intel Xeon 6975P-C).", "Our DFT code, r²SCAN DFPT Γ-point phonons, permittivity and Born charges with their ground state (8 atoms, 5×5×5 k-mesh, further k-points of its own for the field's response): 43 s on 4 vCPUs (AMD EPYC 9R45).", "pydefect, finite-size charge corrections, 40 runs: 2 to 5 s each on 4 vCPUs, summing to 97 s.", "Its runs, timed or not, include those on the perfect crystal, and the semilocal search for the defect's structures."]}}